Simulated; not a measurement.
{"step": "CH3CHO* + O* → CH2CHO* + OH*", "face": "Ru(0001)", "about": "Part of a network of reactions for the thermal atomic layer deposition of Ru on itself. The slab was cut from the crystal at rev-vdW-DF2's lattice (a = 2.711, c = 4.276 Å), and is 6.4 Å thick, with its lowest 50% of atoms held. In rev-vdW-DF2's tests of this slab with Cl, CO and an adatom, a finer k-mesh than the energies' moved an energy of adsorption by up to 0.01 eV (0.5%), a wider cell (where the site was the same) by 0.01 eV (0.6%), and more held layers by 0.07 eV (3.3%), where the percentages are of those energies' mean size.", "method": "Plane-wave PAW DFT in our DFT code. rev-vdW-DF2 made the structures and vibrations, from starts that learned potentials proposed, and r²SCAN+rVV10, optB88-vdW and RPBE are single points on those structures. optB88-vdW is close kin to rev-vdW-DF2, so their agreement shows little, and RPBE has no dispersion, so it binds large fragments too weakly. A star marks what is adsorbed. Each fragment is alone in its cell on a clean face, where a film that grows is crowded and rough. Energies are electronic, with no zero-point energy unless they say so. The slab is Ru64, with its lowest 32 atoms held, in a cell of 1.02 nm² by 25 Å, with a dipole correction. Its k-mesh is 2×2 shifted for structures and 3×3 shifted for energies, which are extrapolated from a Gaussian smearing of 0.2 eV. Each energy had a search for lower electronic states. rev-vdW-DF2's also tested for a magnet, and the other methods have spin only where it found one. Wavenumbers are with the slab held still, so by the reduced mass the stretch of a bond to one of its atoms is too low, by up to about half where that atom is much the lighter. Reactants and products are each at their lowest found, and apart, from runs that aren't among those timed here. Atoms count as bonded within 1.22 times the sum of their covalent radii plus 0.1 Å, and hollows of different stacking aren't told apart.", "search": "The learned potential PET-MAD began 18 scans and 40 guesses with the bonds half made, and refined the lowest, which it also tried at 24 other places. Another learned potential climbed from 32 copies of the lowest tops. DFT tried 4 of the lowest paths, and a lower one may exist. Moves between sites and conformers are taken to be faster than the step. One calculator jumped between all these structures, which is the likely cause of any warning on its trajectory's energy.", "known_errors": ["Against 15 barriers of small molecules on Ru, Rh, Ir and NiAl, derived from measurements (three are those of functionals that match molecular beams, one of them RPBE), the mean absolute error was 0.41 eV (46% of the mean size) in rev-vdW-DF2, 0.50 (55%) in r²SCAN+rVV10, 0.35 (39%) in optB88-vdW and 0.16 (18%) in RPBE. On average rev-vdW-DF2 put the 7 from the gas 0.56 eV (77%) too low, the 5 splittings on the surface 0.29 eV (31%) too low and the 3 recombinations 0.28 eV (22%) too high. In rev-vdW-DF2, 29 differences between them of over 0.2 eV (0.87 on average) were 58% off, and 86% had the right sign. So rev-vdW-DF2 missed our pass mark (0.2 eV and 25%, with differences under 50% off and 85% right in sign). RPBE met it. Trends between faces are barely tested. No measured case had a halogen, a precursor or a large ligand, or was on Mo or a silicide.", "A random 162 steps were searched again on PET-MAD alone, about three times as hard and from another seed. In rev-vdW-DF2 its top was over 0.1 eV lower (about 14% of a typical barrier) in 24, and that much higher in 11. Only 10 of the lower ones were converged saddles that lead to the products, and those were at most 0.5 eV lower.", "As a test of the program alone, VASP made r²SCAN+rVV10 single points on the same structures for 1099 steps of smaller fragments without spin. Its barriers differed from our DFT code's by a mean 0.004 eV (0.6% of their mean size), and by at most 0.03."], "outcome": "The top is a saddle that was converged on DFT's forces, with a negative curvature along its mode. DFT relaxations from its two sides gave the structures before and after it. Those could stop at 0.05 eV/Å, so either may be a shelf and no true minimum.", "top_above_the_reactants_eV": {"rev-vdW-DF2": 1.19, "r²SCAN+rVV10": 1.26, "optB88-vdW": 1.18, "RPBE": 1.11, "range": "0.15 eV, 13% of their mean size (0.08 eV without RPBE)"}, "reaction_energy_eV": {"rev-vdW-DF2": 0.23, "r²SCAN+rVV10": 0.18, "optB88-vdW": 0.34, "RPBE": 0.39, "range": "0.21 eV, 74% of their mean size (0.16 eV without RPBE)", "signs": "agree"}, "rates": {"about": "By transition-state theory, at kT/h over the highest in free energy of the top and the two sides, with no tunnelling, diffusion or count of equivalent paths. Where two fragments meet, a constant is per site, and is to be multiplied by both coverages. The adsorbate's atoms vibrate harmonically on a rigid slab, with imaginary modes and those under 50 cm⁻¹ raised to that, which understates the entropy of what is loosely bound.", "°C": [200, 300, 400], "forward": {"rev-vdW-DF2_zero_point_change_to_the_top_eV": -0.12, "rev-vdW-DF2_prefactor_over_the_top_at_300_°C_per_s": "1.5e+13", "log10_rate_constant_per_s": {"rev-vdW-DF2": [1.8, 3.8, 5.2], "r²SCAN+rVV10": [1.0, 3.2, 4.7], "optB88-vdW": [1.8, 3.8, 5.3], "RPBE": [2.6, 4.5, 5.8], "range": [1.6, 1.3, 1.1], "range_without_RPBE": [0.8, 0.6, 0.6]}}, "backward": {"rev-vdW-DF2_zero_point_change_to_the_top_eV": -0.08, "rev-vdW-DF2_prefactor_over_the_top_at_300_°C_per_s": "1.2e+13", "log10_rate_constant_per_s": {"rev-vdW-DF2": [3.7, 5.4, 6.5], "r²SCAN+rVV10": [2.4, 4.3, 5.6], "optB88-vdW": [4.9, 6.3, 7.3], "RPBE": [6.2, 7.4, 8.3], "range": [3.8, 3.1, 2.7], "range_without_RPBE": [2.5, 2.0, 1.7]}}}, "in_rev-vdW-DF2": {"apart": {"CH3CHO*": "C to 1 Ru; O to 2 Ru", "O*": "O to 3 Ru", "CH2CHO*": "C to 2 Ru; C to 1 Ru; O to 2 Ru", "OH*": "O to 3 Ru"}, "along_the_path": {"before": {"eV_against_the_top_on_the_structures_mesh": -0.81, "parting_C1–H4_Å": 1.11, "forming_H4–O8_Å": 3.54, "bonded": "O to 1 Ru; O to 3 Ru"}, "top": {"eV_against_the_top_on_the_structures_mesh": 0.0, "parting_C1–H4_Å": 1.43, "forming_H4–O8_Å": 1.2, "bonded": "O to 2 Ru; O to 3 Ru"}, "after": {"eV_against_the_top_on_the_structures_mesh": -0.14, "parting_C1–H4_Å": 2.08, "forming_H4–O8_Å": 1.0, "bonded": "O to 2 Ru; O to 3 Ru"}}, "at_the_top": {"bonds_to_the_slab_Å": {"O7–Ru(s)": [2.22, 2.23], "O8–Ru(s)": [2.08, 2.09, 2.13]}, "own_bonds_Å": {"C1–H2": 1.09, "C1–H3": 1.1, "C1–C5": 1.39, "C5–H6": 1.1, "C5–O7": 1.3, "H4–O8": 1.2}, "bader_charge_e": -0.98, "bader_charges_e": {"C1": -0.16, "H2": 0.04, "H3": 0.06, "H4": 0.44, "C5": 0.67, "H6": 0.06, "O7": -1.12, "O8": -0.98}, "work_function_eV": {"clean": 5.3, "with_it": 4.59}, "d_band_centre_of_the_bonded_atoms_when_clean_eV": -1.46, "largest_move_of_a_slab_atom_Å": 0.07, "wavenumbers_cm-1": "1098i 71 116 172 213 261 274 314 383 536 559 688 844 956 971 1149 1195 1251 1305 1385 1532 2988 3002 3114", "structure_Å": "C1 0.00 0.00 3.36; H2 0.36 -0.31 4.34; H3 0.12 1.06 3.09; H4 0.97 -0.47 2.42; C5 -1.10 -0.67 2.84; H6 -1.41 -1.65 3.26; O7 -1.79 -0.28 1.81; O8 1.58 -0.67 1.40; Ru(s) -2.43 -1.46 0.03; Ru(s) -1.13 0.87 0.02; Ru(s) 0.28 -1.50 -0.01; Ru(s) 3.01 -1.49 0.06; Ru(s) 1.62 0.91 0.04"}}, "run_times": ["a search for a fragment's poses with the learned potential PET-MAD (71 atoms): 432 s on 16 vCPUs (AMD EPYC).", "a search for a step's saddles with the learned potential PET-MAD (72 atoms): 573 s on 16 vCPUs (AMD EPYC).", "rev-vdW-DF2 search for a saddle and its ends in our DFT code, with the learned potential PET-MAD choosing the steps, 2 runs (72 atoms): 567 to 1,423 s each on 16 vCPUs (AMD EPYC).", "rev-vdW-DF2 relaxation of a slab in our DFT code (64 atoms): 29 s on 16 vCPUs (AMD EPYC).", "rev-vdW-DF2 single point on a slab in our DFT code, with a search for lower electronic states, 3 runs (64 to 72 atoms): 18 to 463 s each on 16 vCPUs (AMD EPYC).", "r²SCAN+rVV10 single point on a slab in our DFT code, with a search for lower electronic states, 2 runs (64 to 72 atoms): 115 to 296 s each on 16 vCPUs (AMD EPYC, Intel Xeon).", "optB88-vdW single point on a slab in our DFT code, with a search for lower electronic states, 2 runs (64 to 72 atoms): 35 to 77 s each on 16 vCPUs (AMD EPYC).", "RPBE single point on a slab in our DFT code, with a search for lower electronic states, 2 runs (64 to 72 atoms): 31 to 78 s each on 16 vCPUs (AMD EPYC).", "searches for saddles and their ends with a learned potential, and not DFT (72 atoms): 11 s on one shared H100.", "rev-vdW-DF2 force constants of an adsorbate by finite differences in our DFT code, 2 runs (72 atoms): 488 to 563 s each on 16 vCPUs (AMD EPYC, Intel Xeon)."]}